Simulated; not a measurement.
{"series": "Ions by the loss of H from MH2(NHMe2), in the gas", "what_changes": "the central atom, M", "about": "These values are gathered from the members' own records, and the series may have further members that aren't given here. A pair of members is compared in the methods that have both. The methods disagree on it if two put it in opposite orders, each by more than any stated margin, and it's otherwise too close to tell if one is within that margin. Signs are counted likewise. A percentage is null where the mean size is within the margin. Agreement between methods doesn't show that they're right.", "quantities": [{"quantity": "the threshold at 0 K of dissociative attachment, with the electron on what is lost, in eV"}, {"quantity": "the threshold at 0 K of dissociative ionisation, in eV", "methods_and_checks": ["A threshold is the least energy that an electron has to bring for the parts at rest, with no barrier or resonance calculated, and a negative one means that the step gives out energy. Single points in PySCF, in a triple-zeta basis with diffuse functions (quadruple zeta for CCSD(T)), on ωB97X-D3(BJ) structures, with a shared spin–orbit shift and, unless the value is vertical, zero-point energy. A member may never have been made. Each ion has the lowest form that any start reached. Other isomers weren't searched for, and may lie lower. The check that follows covers only the members that are marked as within it. On 16 measured thresholds of dissociative ionisation (of halomethanes, three hydrides and three carbonyls), ωB97M-V is off by a mean of 0.25 eV (2.1%), which passes the limit of 3% that was set beforehand, as do its trends."], "members": [{"member": "e⁻ + SiH2(NHMe2) → SiH(NHMe2)⁺ + H + 2 e⁻"}, {"member": "e⁻ + GeH2(NHMe2) → GeH(NHMe2)⁺ + H + 2 e⁻", "ωB97M-V": 9.03, "PBE0-D3(BJ)": 9.02, "r²SCAN-D4": 9.18, "B2GP-PLYP-D3(BJ)": 8.95, "CCSD(T)": 9.11}, {"member": "e⁻ + SnH2(NHMe2) → SnH(NHMe2)⁺ + H + 2 e⁻", "ωB97M-V": 8.68, "PBE0-D3(BJ)": 8.6, "r²SCAN-D4": 8.74, "B2GP-PLYP-D3(BJ)": 8.52, "CCSD(T)": 8.69}]}, {"quantity": "the threshold at 0 K of dissociative attachment, with the electron on what remains, in eV"}]}